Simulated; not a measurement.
{"formula": "KBi(CO3)2", "space_group": "C2/c", "property": "electric field gradients and quadrupole couplings", "method": {"name": "r²SCAN", "program": "dft", "known_error": "In our tests on 74 crystals, 83 quadrupole couplings of various elements lay typically 10% from the measured ones, and within 25% four times in five, though small ones can be far off."}, "notes": ["The gradients are for atoms at rest. Vzz is the tensor's principal value of largest size. A coupling is the size of eQVzz/h, for the isotope's tabulated quadrupole moment Q (Stone, IAEA, INDC(NDS)-0833, 2021, and for Bi arXiv:2503.19488). A site's number counts its element's sites in the structure's order. The gradients are calculated with harder PAW data than usual, which can change the gradients at elements other than Bi by about a tenth.", "Spin–orbit coupling is left out, which can move the gradients at and beside Bi. In our tests it moved some heavy elements' by next to nothing, and Bi's in Bi₂Se₃ by over half.", "The remaining notes are on the crystal's structure and ground state.", "With spin–orbit coupling a gap in r²SCAN is usually too narrow, so it needn't be nearer the real one than the gap without."], "caution": "Some of these results are doubtful; see the notes after them.", "values": {"sites": {"K": {"Vzz_1e21_V_per_m2": -1.07, "asymmetry": 0.1, "isotope": "39K", "quadrupole_coupling_size_MHz": 1.56, "highest_NQR_line_MHz": 0.782}, "Bi": {"Vzz_1e21_V_per_m2": 18.3, "asymmetry": 0.68, "Vzz_axis": "at 77° to its shortest bond (to O)", "isotope": "209Bi", "quadrupole_coupling_size_MHz": 187, "highest_NQR_line_MHz": 29.9}, "C": {"Vzz_1e21_V_per_m2": 3.81, "asymmetry": 0.36}, "O1": {"Vzz_1e21_V_per_m2": 11.8, "asymmetry": 0.51, "isotope": "17O", "quadrupole_coupling_size_MHz": 7.3, "highest_NQR_line_MHz": 2.09}, "O2": {"Vzz_1e21_V_per_m2": -13.0, "asymmetry": 0.84, "isotope": "17O", "quadrupole_coupling_size_MHz": 8.04, "highest_NQR_line_MHz": 2.18}, "O3": {"Vzz_1e21_V_per_m2": 10.8, "asymmetry": 0.69, "isotope": "17O", "quadrupole_coupling_size_MHz": 6.66, "highest_NQR_line_MHz": 1.85}}}, "structure": {"cell": {"a": 8.684, "b": 9.803, "c": 7.127, "beta": 113.46}, "sites": [["K", "4e", 0, 0.1321, 0.25], ["Bi", "4e", 0, 0.5966, 0.25], ["C", "8f", 0.2337, 0.3868, 0.2754], ["O", "8f", 0.0851, 0.3923, 0.1227], ["O", "8f", 0.1742, 0.2168, 0.6921], ["O", "8f", 0.2263, 0.0082, 0.6057]], "relaxed_in": "r²SCAN", "starting_structure": "a calculated one from the Alexandria database"}, "ground_state": {"method": "r²SCAN", "program": "dft", "energy_above_hull_meV_per_atom": 0, "magnetic_order": "none"}, "notes_on_the_results": {"notes": ["By Löwdin's projections, Bi's p orbital along the axis of Vzz holds 0.44 electrons, and the two across it 0.47 each on average. These counts move charge from anions to cations, so they compare only between sites with like neighbours, and to about 0.03 electron. In our tests an imbalance of under 0.2 electron followed the gradient poorly.", "Where the asymmetry is near 1, Vzz's sign and axis say little.", "The remaining notes are on the crystal's structure and ground state.", "Without spin–orbit coupling, a wide gap in r²SCAN of an oxide of Bi is typically within about 10% of the measured edge of absorption."]}, "run_times": {"this_property": ["r²SCAN single point with electric field gradients (20 atoms, 160 k-points, 800 eV cutoff): 26 s on 16 vCPUs (Intel Xeon).", "r²SCAN single point (20 atoms, 160 k-points): 14 s on 16 vCPUs (Intel Xeon).", "Together these used 11 vCPU-minutes."]}}